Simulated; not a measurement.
{"guest": "Cu", "face": "W(110)", "about": "Cu in place of W, from the face inwards. That bears on whether it gathers at the face of a growing film of W, or is buried in it.", "method": "Plane-wave PAW DFT in VASP 6.6.1, with its usual datasets at 450 eV. rev-vdW-DF2 made the structures, from the proposals of the learned potential PET-MAD. RPBE, BEEF-vdW and r²SCAN+rVV10 are single points on those, with all lengths scaled to each one's own lattice. The face is an ideal one, in a small cell with no other defect, and energies are electronic unless they say otherwise. The slab is W48, 11.1 Å thick with its lowest 16 atoms held, in a cell of 0.57 nm² by 24.7 Å. Its k-mesh is 3×3 for structures and 5×5 for energies, which are extrapolated from a Gaussian smearing of 0.2 eV, and have a dipole correction. The slab's runs have no spin, and each state was tested for a magnet from one start in rev-vdW-DF2. Against rev-vdW-DF2's, lengths are +0.8% in RPBE, +0.5% in BEEF-vdW, -0.1% in r²SCAN+rVV10. The guest is counted from solid Cu, and the atom that it replaces from solid W.", "search": "One W atom was replaced in each of 3 of its planes. At each site, PET-MAD relaxed 32 starts up to 1.5 Å off the site, and DFT the lowest one or two that stayed within 2.4 Å of it and left the other atoms on theirs. Any structure in which whole planes of the film had slid was set aside, even if lower, since these values are for the unfaulted film. The guest may be lower between the atoms, on top of the face, or where a neighbour has filled the site, none of which is sought here, and nor is any barrier.", "known_errors": ["Our check against measurements, mostly quoted ones, had only lone atoms in pure metals, with no halogen and only two on a lattice site. It added the interstitials' zero-point energies. For the deepest H's energy against the enthalpy of solution in the bulk, in 14 cases (H), rev-vdW-DF2 was off by a mean 0.11 eV (24% of their mean size), and by 21% in the changes between them, which met our mark. The first figure is 42% in RPBE, 52% in BEEF-vdW and 23% in r²SCAN+rVV10. For the face's state against the deepest, beside the enthalpy of segregation, in 15 cases (C, S, Si and H), rev-vdW-DF2 was off by a mean 0.29 eV (23% of their mean size), and by 56% in the changes between them, which missed our mark. The first figure is 25% in RPBE, 25% in BEEF-vdW and 30% in r²SCAN+rVV10. Those on a lattice site were off by 0.70 eV (50%) and 0.75 eV (79%), against measurements that we had marked beforehand as weak.", "In random samples, the differences between a case's states and tops moved by a mean 0.01 eV (1% of their mean size) and at most 0.10 eV, in 174 cases, with two more k-points each way in rev-vdW-DF2. Lone atoms' formation energies then moved by a mean 0.01 eV (1% of their mean size) and at most 0.14 eV, in 171 cases. The Bader charges' grid wasn't tested.", "Our DFT code, a second code with its own datasets, differed on the energies between states and tops by a mean 0.02 eV (1% of their mean size) and at most 0.14 eV, in 122 cases, and in r²SCAN+rVV10 by a mean 0.02 eV (1% of their mean size) and at most 0.15 eV, in 122 cases. It didn't repeat the formation energies.", "On lattice sites, a larger slab moved those differences in rev-vdW-DF2 by a mean 0.11 eV (13% of their mean size) and at most 0.53 eV, in 18 cases, and the formation energies by a mean 0.09 eV (5% of their mean size) and at most 0.59 eV, in 20 cases.", "Between the atoms, a larger slab moved those differences in rev-vdW-DF2 by a mean 0.08 eV (4% of their mean size) and at most 0.37 eV, in 9 cases, and the formation energies by a mean 0.05 eV (4% of their mean size) and at most 0.20 eV, in 9 cases.", "With three times the starts, on the same potential, 1 of 119 states and 1 of 15 tops were new or over 0.05 eV lower."], "sites": [{"site_under_the_outermost_atoms_Å": 0.0, "the_guest_lies": "in the site", "formation_energy_eV": {"rev-vdW-DF2": 0.37, "RPBE": 0.37, "BEEF-vdW": 0.34, "r²SCAN+rVV10": 0.51, "range": "0.17 eV, 43% of their mean size", "signs": "agree"}, "energy_over_that_at_4.4_Å_eV": {"rev-vdW-DF2": -1.1, "RPBE": -1.08, "BEEF-vdW": -1.17, "r²SCAN+rVV10": -1.11, "range": "0.09 eV, 8% of their mean size", "signs": "agree"}, "in_rev-vdW-DF2": {"move_off_the_site_Å": 0.02, "height_over_the_clean_face's_outermost_atoms_Å": -0.02, "nearest_neighbours_Å": {"W": [2.69, 2.69, 2.79, 2.79, 2.79, 2.79, 3.07, 3.07, 3.15, 3.16]}, "bader_charge_e": -0.3, "largest_move_of_a_film_atom_Å": 0.05, "it_and_its_neighbours_Å": "Cu 0.00 0.00 -0.02; W -1.30 0.92 -2.19; W 1.30 -0.92 -2.19; W 0.01 2.79 -0.02; W -2.63 -0.94 -0.02; W 2.63 0.94 -0.02; W -0.01 -2.79 -0.02; W -1.27 -1.80 -2.15; W 1.28 1.80 -2.15; W -2.58 1.82 -0.01; W 2.58 -1.82 -0.01"}}, {"site_under_the_outermost_atoms_Å": 2.2, "the_guest_lies": "in the site", "formation_energy_eV": {"rev-vdW-DF2": 1.43, "RPBE": 1.42, "BEEF-vdW": 1.47, "r²SCAN+rVV10": 1.57, "range": "0.15 eV, 10% of their mean size", "signs": "agree"}, "energy_over_that_at_4.4_Å_eV": {"rev-vdW-DF2": -0.04, "RPBE": -0.03, "BEEF-vdW": -0.04, "r²SCAN+rVV10": -0.05, "range": "0.02 eV, of values near zero", "signs": "too near zero to tell"}, "in_rev-vdW-DF2": {"move_off_the_site_Å": 0.06, "height_over_the_clean_face's_outermost_atoms_Å": -2.23, "nearest_neighbours_Å": {"W": [2.72, 2.72, 2.74, 2.74, 2.74, 2.74, 2.77, 2.77, 3.07, 3.07, 3.11, 3.11, 3.14, 3.14]}, "bader_charge_e": -0.2, "largest_move_of_a_film_atom_Å": 0.09, "it_and_its_neighbours_Å": "Cu 0.00 0.00 -2.23; W -1.30 0.92 -4.43; W 1.30 -0.92 -4.43; W -2.58 -0.92 -2.17; W 0.00 2.74 -2.17; W 0.00 -2.74 -2.17; W 2.58 0.92 -2.17; W 1.34 -0.95 0.00; W -1.34 0.95 0.00; W -1.26 -1.79 -0.08; W 1.26 1.79 -0.08; W 1.28 1.81 -4.41; W -1.28 -1.81 -4.41; W -2.56 1.81 -2.18; W 2.56 -1.81 -2.18"}}, {"site_under_the_outermost_atoms_Å": 4.4, "the_guest_lies": "in the site", "formation_energy_eV": {"rev-vdW-DF2": 1.46, "RPBE": 1.45, "BEEF-vdW": 1.51, "r²SCAN+rVV10": 1.62, "range": "0.17 eV, 11% of their mean size", "signs": "agree"}, "in_rev-vdW-DF2": {"move_off_the_site_Å": 0.04, "height_over_the_clean_face's_outermost_atoms_Å": -4.46, "nearest_neighbours_Å": {"W": [2.73, 2.73, 2.75, 2.75, 2.75, 2.75, 2.77, 2.77, 3.11, 3.11, 3.15, 3.15, 3.16, 3.16]}, "bader_charge_e": -0.22, "largest_move_of_a_film_atom_Å": 0.06, "it_and_its_neighbours_Å": "Cu 0.00 0.00 -4.46; W 1.30 -0.92 -6.67; W -1.30 0.92 -6.67; W 0.00 -2.75 -4.43; W 2.59 0.92 -4.43; W -2.59 -0.92 -4.43; W 0.00 2.75 -4.43; W 1.30 -0.92 -2.20; W -1.30 0.92 -2.20; W -1.28 -1.81 -6.64; W 1.28 1.81 -6.64; W 2.57 -1.82 -4.44; W -2.57 1.82 -4.44; W -1.28 -1.81 -2.22; W 1.28 1.81 -2.22"}}], "run_times": ["rev-vdW-DF2 single points on a crystal at several volumes in VASP, 2 runs (1 atoms): 403 to 406 s each on 16 vCPUs (AMD EPYC).", "RPBE single points on a crystal at several volumes in VASP, 2 runs (1 atoms): 21 to 24 s each on 16 vCPUs (AMD EPYC).", "BEEF-vdW single points on a crystal at several volumes in VASP, 2 runs (1 atoms): 228 to 333 s each on 16 vCPUs (AMD EPYC, Intel Xeon).", "r²SCAN+rVV10 single points on a crystal at several volumes in VASP, 2 runs (1 atoms): 81 to 94 s each on 16 vCPUs (AMD EPYC).", "a search with the learned potential PET-MAD, 4 runs (48 atoms): 43 to 46 s each on 16 vCPUs (AMD EPYC).", "rev-vdW-DF2 relaxation of a slab in VASP, with the learned potential PET-MAD choosing the steps, 5 runs (48 atoms): 717 to 1,149 s each on 16 vCPUs (AMD EPYC).", "rev-vdW-DF2 single point on a slab in VASP, with Bader's charges by critic2, 4 runs (48 atoms): 610 to 1,166 s each on 16 vCPUs (AMD EPYC).", "RPBE, BEEF-vdW and r²SCAN+rVV10 single points on a slab in VASP, 4 runs (48 atoms): 2,260 to 4,463 s each on 16 vCPUs (AMD EPYC).", "rev-vdW-DF2 test for spin in VASP, 4 runs (48 atoms): 1,117 to 1,881 s each on 16 vCPUs (AMD EPYC)."]}